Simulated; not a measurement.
{"material": "β-Al₀.₅Ga₁.₅O₃/β-Al₁.₅Ga₀.₅O₃ on β-Al₁.₂₅Ga₀.₇₅O₃(001)", "family": "junctions of β-Ga₂O₃'s alloys", "design": {"substrate": "beta-Al1.25Ga0.75O3", "face": "001", "first": "beta-Al0.5Ga1.5O3", "second": "beta-Al1.5Ga0.5O3"}, "junction": "β-Al₀.₅Ga₁.₅O₃/β-Al₁.₅Ga₀.₅O₃ on β-Al₁.₂₅Ga₀.₇₅O₃(001)", "structure": "β-gallia", "substrate": "β-Al₁.₂₅Ga₀.₇₅O₃", "face": "(001)", "method": {"program": "dft", "version": "0.2.0 for most permittivities and relaxations of superlattices", "settings": "PAW at 520 eV. Each layer is relaxed in r²SCAN as a strained bulk crystal. Its band edges are those of a dielectric-dependent hybrid, which is PBE0 with its share of exact exchange set once to the inverse of the layer's electronic permittivity in r²SCAN. r²SCAN adds the shifts from a finer k-mesh and from spin–orbit coupling. The potentials at the atoms of an r²SCAN superlattice line up the two layers, whose middles are held while the interfaces relax, and the barriers are the mean of its two interfaces'."}, "check_against_measurements": {"summary": "The barrier for electrons was compared with 10 measured junctions of β-(Al,Ga)₂O₃ on β-Ga₂O₃ (Bhuiyan et al., 2020, 2021 and 2023; Wakabayashi et al., 2018), each a valence offset from photoemission plus measured gaps, with up to 52% Al, which was rounded to eighths. Its mean error was 0.07 eV in a value and 0.12 eV in a change between two junctions, but nine of the ten come from one laboratory and are uncertain by 0.15 to 0.2 eV, and four are on (100), which isn't offered here since its calculated value depends by up to 0.2 eV on where the alloy's cell is cut. The barrier for holes, on which the type of alignment rests, failed its check, and the face's effect, alloys with In or more Al, other substrates and the gaps are unchecked.", "properties": {"barrier for electrons": {"bar": "met", "least_change_taken_as_resolved": "0.2 eV"}}, "failed": {"barrier for holes": "an error in a change of 0.133 eV, against a bar of 0.06 and 0.125 for predicting no change"}}, "warnings": "An alloy is one small ordered cell, the interfaces are undoped, and the atoms don't vibrate. Whether a layer could be grown, or would relax its strain, separate or take another structure, is untested.", "definitions": "The barrier for electrons is the second layer's conduction edge less the first's, and that for holes is the first's valence edge less the second's. Of the four methods, the last is the result, and the only one that the check against measurements speaks of. The substrate only sets the lattice in the plane. Strain is positive under tension, against a lattice that in an alloy is interpolated linearly between calculated ones.", "barriers_from_the_first_layer_into_the_second_eV": {"r²SCAN": {"electrons": 0.93, "holes": -0.043}, "HSE06": {"electrons": 0.882, "holes": 0.003}, "dielectric-dependent hybrid": {"electrons": 1.017, "holes": 0.253}, "that hybrid with spin–orbit coupling": {"electrons": 1.017, "holes": 0.253}}, "calculated_alignment": "straddling (type I)", "layers": [{"material": "β-Al₀.₅Ga₁.₅O₃", "is_an_ordered_model_of_an_alloy": true, "strains_along_the_cell_vectors_in_the_plane_percent": [-1.38, -1.63], "principal_strains_in_the_plane_percent": [-1.63, -1.38], "strain_along_the_growth_percent": 0.89, "mean_bonds_A": {"Al–O": 1.926, "Ga–O": 1.976, "Ga–O in tetrahedra": 1.836}, "electronic_permittivity_r2scan": 3.54, "share_of_exact_exchange": 0.282, "orbitals_of_the_edges_r2scan": {"valence": {"O 2p": 0.984, "Ga 4p": 0.005, "Ga 3d": 0.006}, "conduction": {"O 2s": 0.31, "O 2p": 0.048, "Al 3s": 0.071, "Ga 4s": 0.553, "Ga 4p": 0.018}}, "gap_eV": {"r²SCAN": 3.509, "HSE06": 4.642, "dielectric-dependent hybrid": 5.702, "that hybrid with spin–orbit coupling": 5.703}, "structure_before_relaxing_A": {"symbols": ["O", "O", "O", "O", "O", "O", "O", "O", "O", "O", "O", "O", "Al", "Ga", "Al", "Ga", "Ga", "Ga", "Ga", "Ga"], "cell": [[11.975, 0.0, 0.0], [0.0, 2.958, 0.0], [-1.393627, 0.0, 5.644058]], "positions": [[1.822576, 0.0, 0.620846], [7.810076, 1.479, 0.620846], [5.581438, 0.0, 1.450523], [11.568938, 1.479, 1.450523], [9.29431, 0.0, 2.466453], [3.30681, 1.479, 2.466453], [1.287063, 0.0, 3.177605], [7.274563, 1.479, 3.177605], [4.999935, 0.0, 4.193535], [-0.987565, 1.479, 4.193535], [8.758797, 0.0, 5.023212], [2.771297, 1.479, 5.023212], [7.465901, 0.0, 1.772234], [1.478401, 1.479, 1.772234], [3.115472, 0.0, 3.871824], [9.102972, 1.479, 3.871824], [10.611556, 0.0, 1.157032], [4.624056, 1.479, 1.157032], [-0.030184, 0.0, 4.487026], [5.957316, 1.479, 4.487026]]}, "structure_after_relaxing_A": {"symbols": ["O", "O", "O", "O", "O", "O", "O", "O", "O", "O", "O", "O", "Al", "Ga", "Al", "Ga", "Ga", "Ga", "Ga", "Ga"], "cell": [[11.975, 0.0, 0.0], [0.0, 2.958, 0.0], [-1.39068, 0.0, 5.642906]], "positions": [[1.893735, -0.0, 0.633996], [7.789827, 1.479, 0.664107], [5.620267, 0.0, 1.433682], [11.576817, 1.479, 1.439017], [9.240644, 0.0, 2.439275], [3.349538, 1.479, 2.52068], [1.343677, -0.0, 3.203631], [7.234782, 1.479, 3.122227], [4.964054, -0.0, 4.209224], [-0.992496, 1.479, 4.203889], [8.690586, 0.0, 5.00891], [2.794494, 1.479, 4.978799], [7.42365, 0.0, 1.781502], [1.487961, 1.479, 1.806727], [3.16067, -0.0, 3.861404], [9.096359, 1.479, 3.836179], [10.553419, 0.0, 1.130171], [4.596659, 1.479, 1.12481], [0.030902, -0.0, 4.512736], [5.987662, 1.479, 4.518097]]}}, {"material": "β-Al₁.₅Ga₀.₅O₃", "is_an_ordered_model_of_an_alloy": true, "strains_along_the_cell_vectors_in_the_plane_percent": [0.47, 0.54], "principal_strains_in_the_plane_percent": [0.47, 0.54], "strain_along_the_growth_percent": -0.38, "mean_bonds_A": {"Al–O": 1.933, "Al–O in tetrahedra": 1.774, "Ga–O in tetrahedra": 1.84}, "electronic_permittivity_r2scan": 3.16, "share_of_exact_exchange": 0.316, "orbitals_of_the_edges_r2scan": {"valence": {"O 2p": 0.98, "Al 3p": 0.01}, "conduction": {"O 2s": 0.3, "O 2p": 0.084, "Al 3s": 0.26, "Al 3p": 0.016, "Ga 4s": 0.337}}, "gap_eV": {"r²SCAN": 4.396, "HSE06": 5.528, "dielectric-dependent hybrid": 6.972, "that hybrid with spin–orbit coupling": 6.972}, "structure_before_relaxing_A": {"symbols": ["O", "O", "O", "O", "O", "O", "O", "O", "O", "O", "O", "O", "Al", "Al", "Al", "Al", "Al", "Ga", "Al", "Ga"], "cell": [[11.975, 0.0, 0.0], [0.0, 2.958, 0.0], [-1.365767, 0.0, 5.482274]], "positions": [[1.825641, 0.0, 0.60305], [7.813141, 1.479, 0.60305], [5.588598, 0.0, 1.408944], [11.576098, 1.479, 1.408944], [9.306485, 0.0, 2.395754], [3.318985, 1.479, 2.395754], [1.302748, 0.0, 3.08652], [7.290248, 1.479, 3.08652], [5.020635, 0.0, 4.07333], [-0.966865, 1.479, 4.07333], [8.783593, 0.0, 4.879224], [2.796093, 1.479, 4.879224], [7.474649, 0.0, 1.721434], [1.487149, 1.479, 1.721434], [3.134584, 0.0, 3.76084], [9.122084, 1.479, 3.76084], [10.617268, 0.0, 1.123866], [4.629768, 1.479, 1.123866], [-0.008034, 0.0, 4.358408], [5.979466, 1.479, 4.358408]]}, "structure_after_relaxing_A": {"symbols": ["O", "O", "O", "O", "O", "O", "O", "O", "O", "O", "O", "O", "Al", "Al", "Al", "Al", "Al", "Ga", "Al", "Ga"], "cell": [[11.975, 0.0, 0.0], [0.0, 2.958, 0.0], [-1.39104, 0.0, 5.478032]], "positions": [[1.724972, -0.0, 0.597236], [7.817035, 1.479, 0.634354], [5.662802, 0.0, 1.433754], [11.545634, 1.479, 1.407199], [9.329773, 0.0, 2.378581], [3.237792, 1.479, 2.383704], [1.254187, -0.0, 3.099451], [7.346168, 1.479, 3.094328], [4.921158, -0.0, 4.044278], [-0.961674, 1.479, 4.070833], [8.858988, 0.0, 4.880796], [2.766925, 1.479, 4.843678], [7.502792, 0.0, 1.751148], [1.415652, 1.479, 1.721337], [3.081168, -0.0, 3.726884], [9.168308, 1.479, 3.756695], [10.624508, 0.0, 1.122843], [4.623632, 1.479, 1.129481], [-0.040548, -0.0, 4.355189], [5.960328, 1.479, 4.348551]]}}], "superlattice": {"thicknesses_A": {"β-Al₀.₅Ga₁.₅O₃": 14.1, "β-Al₁.₅Ga₀.₅O₃": 13.7}, "atoms_held": [1, 4, 7, 10, 13, 16, 19, 21, 23, 25, 26, 28, 31, 34, 37, 39, 41, 44, 46, 48, 51, 53, 54, 56, 58, 60, 63, 66, 69, 72, 75, 78, 80, 82, 85, 88, 91, 93, 95, 98], "structure_before_relaxing_A": {"symbols": ["O", "O", "O", "O", "O", "O", "O", "O", "O", "O", "O", "O", "O", "O", "O", "O", "O", "O", "O", "O", "O", "O", "O", "O", "O", "O", "O", "O", "O", "O", "Al", "Al", "Al", "Ga", "Ga", "Ga", "Al", "Al", "Ga", "Ga", "Ga", "Ga", "Ga", "Ga", "Ga", "Ga", "Ga", "Ga", "Ga", "Ga", "O", "O", "O", "O", "O", "O", "O", "O", "O", "O", "O", "O", "O", "O", "O", "O", "O", "O", "O", "O", "O", "O", "O", "O", "O", "O", "O", "O", "O", "O", "Al", "Al", "Al", "Al", "Al", "Al", "Al", "Al", "Al", "Al", "Al", "Al", "Ga", "Ga", "Al", "Al", "Al", "Ga", "Ga", "Ga"], "cell": [[11.975, 0.0, 0.0], [0.0, 2.958, 0.0], [5.0207, 0.0, 27.802345]], "positions": [[1.893735, 0.0, 0.633996], [12.478055, 0.0, 6.276902], [11.087375, 0.0, 11.919808], [7.789827, 1.479, 0.664107], [6.399147, 1.479, 6.307013], [5.008467, 1.479, 11.949919], [5.620267, 0.0, 1.433682], [4.229587, 0.0, 7.076588], [2.838907, 0.0, 12.719494], [11.576817, 1.479, 1.439017], [10.186137, 1.479, 7.081923], [8.795457, 1.479, 12.724829], [9.240644, 0.0, 2.439275], [7.849964, 0.0, 8.082181], [6.459284, 0.0, 13.725087], [3.349538, 1.479, 2.52068], [1.958858, 1.479, 8.163586], [12.543178, 1.479, 13.806492], [1.343677, 0.0, 3.203631], [11.927997, 0.0, 8.846537], [7.234782, 1.479, 3.122227], [5.844102, 1.479, 8.765133], [4.964054, 0.0, 4.209224], [3.573374, 0.0, 9.85213], [10.982504, 1.479, 4.203889], [9.591824, 1.479, 9.846795], [8.690586, 0.0, 5.00891], [7.299906, 0.0, 10.651816], [2.794494, 1.479, 4.978799], [13.378814, 1.479, 10.621705], [7.42365, 0.0, 1.781502], [6.03297, 0.0, 7.424408], [4.64229, 0.0, 13.067314], [1.487961, 1.479, 1.806727], [12.072281, 1.479, 7.449633], [10.681601, 1.479, 13.092539], [3.16067, 0.0, 3.861404], [1.76999, 0.0, 9.50431], [9.096359, 1.479, 3.836179], [7.705679, 1.479, 9.479085], [10.553419, 0.0, 1.130171], [9.162739, 0.0, 6.773077], [7.772059, 0.0, 12.415983], [4.596659, 1.479, 1.12481], [3.205979, 1.479, 6.767716], [13.790299, 1.479, 12.410622], [12.005902, 0.0, 4.512736], [10.615222, 0.0, 10.155642], [5.987662, 1.479, 4.518097], [4.596982, 1.479, 10.161003], [9.527752, 0.0, 17.443517], [8.136712, 0.0, 22.921549], [3.644815, 1.479, 17.480635], [14.228775, 1.479, 22.958667], [13.465582, 0.0, 18.280035], [12.074542, 0.0, 23.758067], [7.373414, 1.479, 18.25348], [5.982374, 1.479, 23.731512], [5.157553, 0.0, 19.224862], [15.741513, 0.0, 24.702894], [11.040572, 1.479, 19.229985], [9.649532, 1.479, 24.708017], [10.448007, 0.0, 14.4677], [9.056967, 0.0, 19.945732], [7.665927, 0.0, 25.423764], [4.564988, 1.479, 14.462577], [15.148948, 1.479, 19.940609], [13.757908, 1.479, 25.418641], [14.114978, 0.0, 15.412527], [12.723938, 0.0, 20.890559], [11.332898, 0.0, 26.368591], [8.232146, 1.479, 15.439082], [6.841106, 1.479, 20.917114], [5.450066, 1.479, 26.395146], [6.077808, 0.0, 16.249045], [4.686768, 0.0, 21.727077], [15.270728, 0.0, 27.205109], [11.960745, 1.479, 16.211927], [10.569705, 1.479, 21.689959], [9.178665, 1.479, 27.167991], [15.305572, 0.0, 18.597429], [13.914532, 0.0, 24.075461], [9.218432, 1.479, 18.567618], [7.827392, 1.479, 24.04565], [12.274988, 0.0, 15.095133], [10.883948, 0.0, 20.573165], [9.492908, 0.0, 26.051197], [6.387128, 1.479, 15.124944], [4.996088, 1.479, 20.602976], [15.580048, 1.479, 26.081008], [6.452288, 0.0, 17.969124], [5.061248, 0.0, 23.447156], [12.426412, 1.479, 17.975762], [11.035372, 1.479, 23.453794], [9.153272, 0.0, 15.723438], [7.762232, 0.0, 21.20147], [6.371192, 0.0, 26.679502], [3.179148, 1.479, 15.7168], [13.763108, 1.479, 21.194832], [12.372068, 1.479, 26.672864]]}, "structure_after_relaxing_A": {"symbols": ["O", "O", "O", "O", "O", "O", "O", "O", "O", "O", "O", "O", "O", "O", "O", "O", "O", "O", "O", "O", "O", "O", "O", "O", "O", "O", "O", "O", "O", "O", "Al", "Al", "Al", "Ga", "Ga", "Ga", "Al", "Al", "Ga", "Ga", "Ga", "Ga", "Ga", "Ga", "Ga", "Ga", "Ga", "Ga", "Ga", "Ga", "O", "O", "O", "O", "O", "O", "O", "O", "O", "O", "O", "O", "O", "O", "O", "O", "O", "O", "O", "O", "O", "O", "O", "O", "O", "O", "O", "O", "O", "O", "Al", "Al", "Al", "Al", "Al", "Al", "Al", "Al", "Al", "Al", "Al", "Al", "Ga", "Ga", "Al", "Al", "Al", "Ga", "Ga", "Ga"], "cell": [[11.975, 0.0, 0.0], [0.0, 2.958, 0.0], [5.0207, 0.0, 27.802345]], "positions": [[1.825191, -0.0, 0.581652], [12.478055, 0.0, 6.276902], [11.071199, -0.0, 11.920184], [7.803929, 1.479, 0.674104], [6.399147, 1.479, 6.307013], [5.030193, 1.479, 11.955939], [5.637683, 0.0, 1.442483], [4.229587, 0.0, 7.076588], [2.863056, 0.0, 12.737092], [11.565474, 1.479, 1.493602], [10.186137, 1.479, 7.081923], [8.779952, 1.479, 12.679989], [9.242143, -0.0, 2.444003], [7.849964, 0.0, 8.082181], [6.485355, 0.0, 13.764523], [3.338465, 1.479, 2.508975], [1.958858, 1.479, 8.163586], [12.514643, 1.479, 13.776393], [1.345319, 0.0, 3.200368], [11.927997, 0.0, 8.846537], [7.238444, 1.479, 3.127849], [5.844102, 1.479, 8.765133], [4.960443, 0.0, 4.200304], [3.573374, 0.0, 9.85213], [10.979257, 1.479, 4.223966], [9.591824, 1.479, 9.846795], [8.690586, 0.0, 5.00891], [7.282233, -0.0, 10.643766], [2.794494, 1.479, 4.978799], [13.386981, 1.479, 10.627163], [7.436826, 0.0, 1.798916], [6.03297, 0.0, 7.424408], [4.681865, 0.0, 13.080625], [1.483181, 1.479, 1.779791], [12.072281, 1.479, 7.449633], [10.648686, 1.479, 13.084684], [3.147825, -0.0, 3.861973], [1.76999, 0.0, 9.50431], [9.10325, 1.479, 3.842454], [7.705679, 1.479, 9.479085], [10.564121, 0.0, 1.14034], [9.162739, 0.0, 6.773077], [7.750919, -0.0, 12.407748], [4.612917, 1.479, 1.153485], [3.205979, 1.479, 6.767716], [13.803039, 1.479, 12.412805], [12.005902, 0.0, 4.512736], [10.612238, -0.0, 10.155015], [5.987662, 1.479, 4.518097], [4.601403, 1.479, 10.163507], [9.514036, -0.0, 17.435832], [8.136712, 0.0, 22.921549], [3.652315, 1.479, 17.485532], [14.228775, 1.479, 22.958667], [13.465582, 0.0, 18.280035], [12.070974, 0.0, 23.752077], [7.373414, 1.479, 18.25348], [5.980606, 1.479, 23.742164], [5.157553, 0.0, 19.224862], [15.742412, 0.0, 24.698552], [11.040572, 1.479, 19.229985], [9.653645, 1.479, 24.714931], [10.470961, -0.0, 14.504643], [9.056967, 0.0, 19.945732], [7.667763, 0.0, 25.425676], [4.537329, 1.479, 14.433978], [15.148948, 1.479, 19.940609], [13.748769, 1.479, 25.409575], [14.139365, 0.0, 15.42564], [12.723938, 0.0, 20.890559], [11.347895, 0.0, 26.378393], [8.217477, 1.479, 15.401845], [6.841106, 1.479, 20.917114], [5.443853, 1.479, 26.427508], [6.062309, -0.0, 16.248307], [4.686768, 0.0, 21.727077], [15.228425, -0.0, 27.155688], [11.983218, 1.479, 16.215531], [10.569705, 1.479, 21.689959], [9.189757, 1.479, 27.179604], [15.305572, 0.0, 18.597429], [13.902049, -0.0, 24.074628], [9.218432, 1.479, 18.567618], [7.833117, 1.479, 24.050785], [12.316113, 0.0, 15.105511], [10.883948, 0.0, 20.573165], [9.504285, 0.0, 26.067235], [6.357374, 1.479, 15.115325], [4.996088, 1.479, 20.602976], [15.576166, 1.479, 26.054614], [6.449118, -0.0, 17.968244], [5.061248, 0.0, 23.447156], [12.429844, 1.479, 17.978285], [11.035372, 1.479, 23.453794], [9.136338, -0.0, 15.714131], [7.762232, 0.0, 21.20147], [6.381061, 0.0, 26.684645], [3.189765, 1.479, 15.719413], [13.763108, 1.479, 21.194832], [12.384673, 1.479, 26.701409]]}}, "run_times": ["r²SCAN relaxation of a strained layer in the DFT code, 2 runs (20 atoms): 17 to 52 s each on 16 vCPUs (AMD EPYC, Intel Xeon).", "r²SCAN bands and permittivity of a strained layer in the DFT code, 2 runs (20 atoms): 111 to 208 s each on 16 vCPUs (Intel Xeon).", "r²SCAN, HSE06, dielectric-dependent hybrid and spin–orbit levels of a strained layer in the DFT code, 2 runs (20 atoms): 59 to 95 s each on 16 vCPUs (AMD EPYC, Intel Xeon).", "r²SCAN relaxation of the superlattice (100 atoms): 60 s on 16 vCPUs (AMD EPYC)."]}